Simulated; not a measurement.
{"formula": "KAgScTe3", "space_group": "P2_1/m", "property": "Bader charges", "method": {"name": "r²SCAN+rVV10, with Bader's analysis of the density", "program": "our DFT code", "known_error": "In our tests on over 100 crystals, our DFT code's and VASP's mean charges of an element differed by 0.01 e in the median, and by about 0.3 e at most, in perchlorates, where our DFT code's match a calculation with all the electrons."}, "notes": ["Sites are numbered by element in the order of the structure's list, and are given only where an element's atoms differ by 0.05 e or more.", "A Bader charge is not an oxidation state: in a salt it's usually smaller, and in an alloy it also counts how the atoms share the space.", "Our own script averages the atoms' charges, and gives any maximum of the density on a bond between two like atoms of a non-metal or metalloid to those atoms.", "Electrons between the atoms, as in an electride, count as an atom's unless the density has a maximum there.", "The values leave out spin–orbit coupling."], "values": {"mean_charges_e": {"K": 0.8, "Ag": 0.05, "Sc": 1.67, "Te": -0.84}, "charges_of_unlike_sites_e": {"Te1": -0.93, "Te2": -1.03, "Te3": -0.57}, "mean_basin_volumes_Å3": {"K": 22.1, "Ag": 21.1, "Sc": 11.7, "Te": 43.4}}, "structure": {"cell": {"a": 9.273, "b": 4.131, "c": 10.355, "beta": 111.02}, "sites": [["K", "2e", 0.2094, 0.25, 0.2548], ["Ag", "2e", 0.0733, 0.25, 0.5993], ["Sc", "2e", 0.6749, 0.25, 0.1504], ["Te", "2e", 0.1182, 0.25, 0.8779], ["Te", "2e", 0.5481, 0.25, 0.8463], ["Te", "2e", 0.7457, 0.25, 0.4497]], "relaxed_in": "r²SCAN+rVV10", "starting_structure": "a calculated one from the Alexandria database"}, "ground_state": {"method": "r²SCAN+rVV10", "program": "our DFT code", "energy_above_hull_meV_per_atom": 38, "magnetic_order": "none"}, "run_times": {"this_property": ["Our DFT code, r²SCAN+rVV10 single point with Bader charges (12 atoms, 240 k-points): 26 s on 16 vCPUs (Intel Xeon)."]}}